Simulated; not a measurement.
{"formula": "Sr4MgRe2O12", "space_group": "R-3m", "property": "infrared spectrum", "method": {"name": "r²SCAN, from the harmonic vibrations at Γ and the Born charges", "program": "dft", "known_error": "In our tests of r²SCAN on 200 measured infrared and Raman lines of 41 crystals, half of the frequencies were within 1.6% and nine in ten within 7%, soft ones worst, but no intensity was compared with a measurement."}, "notes": ["By symmetry, the optical modes are 7A1g + 9Eg, seen in Raman spectra alone; 7A2u + 9Eu, seen in infrared spectra alone; and 2A1u + 2A2g, seen in neither.", "Only a few kinds of bond are examined in naming a mode's motion, so it may also stretch others.", "The lines are at their harmonic, transverse frequencies, and a negative one is imaginary. Stability away from Γ wasn't calculated. Intensities are areas, averaged over directions and for a mole of the formula as it's written. A relative one has the largest as 100, and is null where symmetry forbids the line. Brackets give the direction of the field that is absorbed. Only the main shares of the kinetic energy are given.", "The values leave out spin–orbit coupling.", "The remaining notes are on the crystal's structure and ground state.", "The gap in r²SCAN is typically 20 to 30% too narrow, by our tests."], "caution": "Some of these results are doubtful; see the notes after them.", "structure": {"cell": {"a": 5.534, "c": 26.797}, "sites": [["Sr", "6c", 0, 0, 0.1324], ["Sr", "6c", 0, 0, 0.2915], ["Mg", "3a", 0, 0, 0], ["Re", "6c", 0, 0, 0.4206], ["O", "18h", 0.1591, 0.8409, 0.623], ["O", "18h", 0.1622, 0.8378, 0.4563]], "relaxed_in": "r²SCAN", "starting_structure": "a calculated one from the Materials Cloud three-dimensional crystals database, as copied in the data set Massive Atomic Diversity"}, "values": {"infrared_active_lines": 16, "strongest_line_cm-1": null, "as_calculated_for_the_unstable_structure": {"strongest_line_cm-1": 306, "its_intensity_km_per_mol": 4504, "total_intensity_km_per_mol": 17838, "highest_polar_longitudinal_frequency_cm-1": 869, "lines": [{"frequency_cm-1": -95, "symmetry": "A2g", "relative_intensity": null, "raman_active": false, "kinetic_energy": "O 100%"}, {"frequency_cm-1": -10, "symmetry": "Eg", "relative_intensity": null, "raman_active": true, "kinetic_energy": "O 86%"}, {"frequency_cm-1": 97, "symmetry": "Eu (⊥ c)", "relative_intensity": 9, "raman_active": false, "kinetic_energy": "Sr 68%, O 30%"}, {"frequency_cm-1": 98, "symmetry": "A1g", "relative_intensity": null, "raman_active": true, "kinetic_energy": "Sr 83%, Re 16%"}, {"frequency_cm-1": 99, "symmetry": "Eg", "relative_intensity": null, "raman_active": true, "kinetic_energy": "Sr 58%, Re 25%, O 17%"}, {"frequency_cm-1": 108, "symmetry": "A2u (∥ c)", "relative_intensity": 14, "raman_active": false, "kinetic_energy": "Sr 65%, Re 20%"}, {"frequency_cm-1": 113, "symmetry": "A1u", "relative_intensity": null, "raman_active": false, "kinetic_energy": "O 100%"}, {"frequency_cm-1": 119, "symmetry": "Eu (⊥ c)", "relative_intensity": 2, "raman_active": false, "kinetic_energy": "O 73%, Sr 24%"}, {"frequency_cm-1": 120, "symmetry": "A1g", "relative_intensity": null, "raman_active": true, "kinetic_energy": "Sr 99%"}, {"frequency_cm-1": 123, "symmetry": "Eu (⊥ c)", "relative_intensity": 33, "raman_active": false, "kinetic_energy": "Sr 68%, O 16%, Re 16%"}, {"frequency_cm-1": 131, "symmetry": "Eg", "relative_intensity": null, "raman_active": true, "kinetic_energy": "Sr 97%"}, {"frequency_cm-1": 136, "symmetry": "Eg", "relative_intensity": null, "raman_active": true, "kinetic_energy": "Sr 42%, O 32%, Re 26%"}, {"frequency_cm-1": 147, "symmetry": "A2u (∥ c)", "relative_intensity": 0, "raman_active": false, "kinetic_energy": "Sr 95%"}, {"frequency_cm-1": 158, "symmetry": "A1g", "relative_intensity": null, "raman_active": true, "kinetic_energy": "Re 66%, O 17%, Sr 17%"}, {"frequency_cm-1": 193, "symmetry": "A2g", "relative_intensity": null, "raman_active": false, "kinetic_energy": "O 100%"}, {"frequency_cm-1": 236, "symmetry": "A1u", "relative_intensity": null, "raman_active": false, "kinetic_energy": "O 100%"}, {"frequency_cm-1": 251, "symmetry": "Eg", "relative_intensity": null, "raman_active": true, "kinetic_energy": "O 96%"}, {"frequency_cm-1": 260, "symmetry": "Eu (⊥ c)", "relative_intensity": 10, "raman_active": false, "kinetic_energy": "O 97%"}, {"frequency_cm-1": 306, "symmetry": "Eu (⊥ c)", "relative_intensity": 100, "raman_active": false, "kinetic_energy": "O 67%, Re 28%"}, {"frequency_cm-1": 319, "symmetry": "A2u (∥ c)", "relative_intensity": 50, "raman_active": false, "kinetic_energy": "O 70%, Re 28%"}, {"frequency_cm-1": 336, "symmetry": "Eg", "relative_intensity": null, "raman_active": true, "kinetic_energy": "O 73%, Re 25%"}, {"frequency_cm-1": 362, "symmetry": "A2u (∥ c)", "relative_intensity": 2, "raman_active": false, "kinetic_energy": "Mg 85%"}, {"frequency_cm-1": 371, "symmetry": "Eu (⊥ c)", "relative_intensity": 4, "raman_active": false, "kinetic_energy": "Mg 89%"}, {"frequency_cm-1": 437, "symmetry": "A1g", "relative_intensity": null, "raman_active": true, "kinetic_energy": "O 90%"}, {"frequency_cm-1": 451, "symmetry": "Eu (⊥ c)", "relative_intensity": 1, "raman_active": false, "kinetic_energy": "O 99%"}, {"frequency_cm-1": 461, "symmetry": "Eg", "relative_intensity": null, "raman_active": true, "kinetic_energy": "O 100%"}, {"frequency_cm-1": 466, "symmetry": "A1g", "relative_intensity": null, "raman_active": true, "kinetic_energy": "O 100%"}, {"frequency_cm-1": 474, "symmetry": "A2u (∥ c)", "relative_intensity": 3, "raman_active": false, "kinetic_energy": "O 91%"}, {"frequency_cm-1": 584, "symmetry": "Eg", "relative_intensity": null, "raman_active": true, "kinetic_energy": "O 100%", "motion": "stretches Re–O"}, {"frequency_cm-1": 654, "symmetry": "Eu (⊥ c)", "relative_intensity": 34, "raman_active": false, "kinetic_energy": "O 99%", "motion": "stretches Re–O"}, {"frequency_cm-1": 675, "symmetry": "A2u (∥ c)", "relative_intensity": 58, "raman_active": false, "kinetic_energy": "O 95%", "motion": "stretches Re–O"}, {"frequency_cm-1": 681, "symmetry": "Eg", "relative_intensity": null, "raman_active": true, "kinetic_energy": "O 95%", "motion": "stretches Re–O"}, {"frequency_cm-1": 696, "symmetry": "Eu (⊥ c)", "relative_intensity": 75, "raman_active": false, "kinetic_energy": "O 94%", "motion": "stretches Re–O"}, {"frequency_cm-1": 795, "symmetry": "A1g", "relative_intensity": null, "raman_active": true, "kinetic_energy": "O 92%", "motion": "stretches Re–O"}, {"frequency_cm-1": 867, "symmetry": "A2u (∥ c)", "relative_intensity": 0, "raman_active": false, "kinetic_energy": "O 98%", "motion": "stretches Re–O"}, {"frequency_cm-1": 869, "symmetry": "A1g", "relative_intensity": null, "raman_active": true, "kinetic_energy": "O 100%", "motion": "stretches Re–O"}]}}, "ground_state": {"method": "r²SCAN", "program": "dft", "energy_above_hull_meV_per_atom": 0, "magnetic_order": "none"}, "notes_on_the_results": {"notes": ["No line or strength counts as a value, since the structure is unstable.", "The Born charges, as means over directions and each element's atoms, are 2.72 for Sr, 2.97 for Mg, 7.10 for Re and −2.34 for O. A line's dipole needn't follow from the mean Born charges, since their principal values run from −3.83 to −1.47 for O.", "An imaginary frequency means that in r²SCAN the crystal would distort along that vibration. Moving the atoms along the vibration at 95i cm⁻¹ would lower the space group to R-3."]}, "run_times": {"this_property": ["r²SCAN DFPT Γ-point phonons, permittivity and Born charges with their ground state (19 atoms, 64 k-points, further k-points of its own for the field's response): 39 s on 16 vCPUs (AMD EPYC)."]}}